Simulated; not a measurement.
{"title": "Electromigration barriers: the Ni adatom on NiSi2(110)", "crystal": {"formula": "NiSi2", "structure": "fluorite", "space group": "Fm-3m (225)", "note": "Which defect holds an excess of Si is unsure. ", "r²SCAN conventional cell's edges in Å, and its angles": [5.386, 5.386, 5.386, 90.0, 90.0, 90.0]}, "face": "An ideal cut, bare and relaxed, with no search for a reconstruction or segregation. It has Ni and Si outermost.", "method": "Plane-wave PAW DFT, in a periodic slab of 90 atoms, 7.6 Å thick, with its lowest layers held, about 15 Å of vacuum and a dipole correction, at the perfect crystal's lattice at 0 K, with no spin–orbit coupling or zero-point energy. The learned potential PET-MAD proposed the starting structures, and gives none of the values. Structures and vibrations are r²SCAN's, without spin, with 0.25 eV of Gaussian smearing and k-points about 0.20 Å⁻¹ apart. Energies are single points on an interpolated mesh that is twice as fine, extrapolated from 0.15 eV of smearing to none, each with a search for lower electronic and magnetic states at 0.29 Å⁻¹. PBEsol and RPBE take those structures, scaled to their own volumes of the crystal. The smooth cutoff's middle is 480 eV in r²SCAN and 360 eV in the others.", "lab_check": "This method missed its lab check. The main method differed from 11 measured barriers of a metal's own adatom, on faces of Al, Cu, Ir, Rh and W, by 22% on average (9 too high), and gave no value for 1 more. Our limit for passing is 20%. Vacancies, formation energies and compounds' faces are unchecked.", "our_tests": "In r²SCAN, on pure metals, larger slabs moved 47 defects' easiest barriers on average by 5% of their mean size (0.29 eV at most, and 8 by over 10%), their formation energies by 10% (0.22 eV, and 22), and 39 activation energies by 4% (0.28 eV, and 7). Denser k-points moved barriers and activation energies by under 1% on average, and δD's prefactor by up to twofold. Compounds' faces weren't tested so. A search can miss a lower form or route. ", "about": "As this defect travels it carries 1 Ni atom with it. A migration barrier is the highest saddle of the lowest route found on which the defect advances without end, over the lowest form that has the same atoms, which needn't lie on that route. How much it carries depends on its number too, so the activation energy adds its formation energy, with atoms taken from or given to the bulk. That is an effective energy at 300 °C, with the chemical potentials that the bulk's single defects set at the exact composition. δD is its number per area in equilibrium, with its vibrations' entropy, times its diffusion coefficient and an atom's volume, on a terrace with no steps or thermal expansion. Neither δD nor the activation energy is given where it forms for under 0.15 eV in this slab, since a face with so cheap a defect wouldn't stay as it was cut. Rates are from classical harmonic transition-state theory, with the forms in equilibrium with each other, and are poor for barriers under about 0.15 eV. All methods use r²SCAN's vibrations of all the free atoms, in which any mode under 0.7 THz counts as that, but for a saddle's unstable one. Diffusion is that of a walk on the listed hops. A hop with no prefactor of its own takes that of r²SCAN's limiting one, and a form with no vibrations of its own takes the entropy of r²SCAN's lowest. The walk's count of parallel paths can be threefold off. The temperatures stand for a working chip, an accelerated test and the hottest step in making its wiring, at zero pressure. The current's force isn't calculated here. Lengths are in Å, volumes in Å³, charges in e and moments in μB. Bader charges are rough, and are left out where the program found their basins unstable.", "search": {"about": "The potential tried the extra atom's hops, alone and in exchange with a neighbour. The defect could have at most two further misplaced atoms or empty sites, within about 5 Å, and no deeper than 1.6 Å. It sought no saddle over 7 eV. r²SCAN screened the likely hops by single points, and refined the lowest routes by climbing-image elastic bands.", "on the potential": {"forms": 6, "elastic bands": 66}, "in r²SCAN": {"single points": 16, "relaxations": 6, "elastic bands": 7}}, "supercell": [[11.4256, 0.0, 0.0], [0.0, 10.7722, 0.0], [0.0, 0.0, 23.0]], "top layers of the clean face, in r²SCAN": {"Si": {"mean Bader charge": 0.24}, "Ni": {"mean Bader charge": -0.65}}, "forms, with energies over each method's lowest": [{"form": 1, "energy, eV": {"r²SCAN": 0.0, "PBEsol": 0.0, "RPBE": 0.0}, "in r²SCAN": {"parts": [{"part": "Ni adatom", "height over the top": -0.15, "straight beneath": "no atom", "neighbours": {"Si": "2 at 2.32, 4 at 2.38", "Ni": "2 at 2.65, 2 at 2.68"}, "Bader charge": -0.23}], "structure": {"elements, in order": "Si24Ni12Si36Ni19", "positions": [[1.9043, 1.3465, 6.5], [1.9043, 4.0396, 6.5], [0.0, 4.0396, 8.4043], [0.0, 1.3465, 8.4043], [1.9043, 6.7326, 6.5], [1.9043, 9.4257, 6.5], [0.0, 9.4257, 8.4043], [0.0, 6.7326, 8.4043], [5.7128, 1.3465, 6.5], [5.7128, 4.0396, 6.5], [3.8085, 4.0396, 8.4043], [3.8085, 1.3465, 8.4043], [5.7128, 6.7326, 6.5], [5.7128, 9.4257, 6.5], [3.8085, 9.4257, 8.4043], [3.8085, 6.7326, 8.4043], [9.5214, 1.3465, 6.5], [9.5214, 4.0396, 6.5], [7.6171, 4.0396, 8.4043], [7.6171, 1.3465, 8.4043], [9.5214, 6.7326, 6.5], [9.5214, 9.4257, 6.5], [7.6171, 9.4257, 8.4043], [7.6171, 6.7326, 8.4043], [0.0, 0.0, 6.5], [1.9043, 2.693, 8.4043], [0.0, 5.3861, 6.5], [1.9043, 8.0791, 8.4043], [3.8085, 0.0, 6.5], [5.7128, 2.693, 8.4043], [3.8085, 5.3861, 6.5], [5.7128, 8.0791, 8.4043], [7.6171, 0.0, 6.5], [9.5214, 2.693, 8.4043], [7.6171, 5.3861, 6.5], [9.5214, 8.0791, 8.4043], [1.9048, 1.3571, 10.3141], [1.9051, 4.0287, 10.3141], [-0.0002, 4.1006, 12.1684], [-0.0005, 1.285, 12.1686], [1.9611, 1.3567, 14.2114], [1.9615, 4.0285, 14.2128], [1.91, 6.7502, 10.3019], [1.9099, 9.408, 10.3018], [0.0007, 9.4266, 12.2635], [0.0005, 6.7319, 12.2634], [1.9117, 6.7901, 14.1586], [1.9112, 9.3678, 14.1591], [5.7127, 1.3529, 10.3], [5.7127, 4.0332, 10.3001], [3.814, 4.0435, 12.2646], [3.8141, 1.3423, 12.2647], [5.7129, 1.4326, 14.1523], [5.7131, 3.9531, 14.1522], [5.7128, 6.7434, 10.3075], [5.7128, 9.4148, 10.3075], [3.8101, 9.4313, 12.2726], [3.8102, 6.7267, 12.2725], [5.7131, 6.8155, 14.1716], [5.7131, 9.3424, 14.1716], [9.5205, 1.3572, 10.3141], [9.5206, 4.0289, 10.3141], [7.6104, 4.0434, 12.2646], [7.6102, 1.3427, 12.265], [9.4656, 1.3541, 14.2105], [9.4657, 4.0315, 14.2116], [9.516, 6.7503, 10.302], [9.5159, 9.4081, 10.302], [7.6159, 9.4311, 12.2724], [7.616, 6.7271, 12.2725], [9.5159, 6.7894, 14.1586], [9.5156, 9.3678, 14.1595], [-0.0001, -0.0176, 10.2888], [1.9102, 2.6928, 12.1779], [0.001, 0.0093, 14.0594], [0.0, 5.4035, 10.2889], [1.9053, 8.0792, 12.1576], [0.0014, 5.3761, 14.0591], [3.8059, -0.0008, 10.3177], [5.7119, 2.6929, 12.1403], [3.8275, -0.0015, 14.0927], [3.806, 5.3868, 10.3176], [5.7129, 8.079, 12.1611], [3.8277, 5.387, 14.0925], [7.6196, -0.0007, 10.3178], [9.5139, 2.693, 12.178], [7.5988, -0.002, 14.0923], [7.6197, 5.3869, 10.3178], [9.5213, 8.0794, 12.158], [7.5989, 5.3871, 14.0923], [-0.0013, 2.694, 14.0138]]}}}, {"form": 2, "energy, eV": {"r²SCAN": 0.45, "PBEsol": 0.38, "RPBE": 0.33}, "in r²SCAN": {"parts": [{"part": "Ni adatom", "height over the top": -2.05, "straight beneath": "no atom", "neighbours": {"Si": "2 at 2.33, 4 at 2.42, 2 at 2.62", "Ni": "2 at 2.63, 2 at 2.65, 2 at 2.78"}}]}}, {"form": 3, "energy, eV": {"r²SCAN": 1.01, "PBEsol": 1.21, "RPBE": 0.86}, "in r²SCAN": {"parts": [{"part": "Ni on Si's site", "site's depth under the top": 0.0}, {"part": "Si adatom", "height over the top": 1.5, "straight beneath": "no atom", "neighbours": {"Ni": "1 at 2.18, 2 at 2.43", "Si": "1 at 2.32"}}], "the parts' distances from each other, from an antisite's lattice site": [1.98]}}, {"form": 4, "energy, eV": {"r²SCAN": 1.21, "PBEsol": 1.2, "RPBE": 0.89}, "in r²SCAN": {"parts": [{"part": "Ni adatom", "height over the top": -0.67, "straight beneath": "no atom", "neighbours": {"Si": "2 at 2.20, 2 at 2.39", "Ni": "1 at 2.41, 1 at 2.53"}}], "other atoms far off any site, with that distance": [["Ni", 0.85], ["Si", 0.67], ["Si", 0.66]]}}, {"form": 5, "energy, eV": {"r²SCAN": 1.35, "PBEsol": 1.55, "RPBE": 1.1}, "in r²SCAN": {"parts": [{"part": "Ni adatom", "height over the top": 1.48, "straight beneath": "no atom", "neighbours": {"Si": "2 at 2.14", "Ni": "2 at 2.48"}}]}}], "hops, with energies likewise": [{"hop": 1, "from form": 3, "to form": 1, "moves": ["Ni goes 2.24 Å, from Si's site to off the sites", "Si goes 1.9 Å, from off the sites to Si's site"], "saddle, eV": {"r²SCAN": 1.21, "PBEsol": 1.43, "RPBE": 1.05}, "r²SCAN Vineyard prefactor from form 1, THz": 0.37}, {"hop": 2, "from form": 2, "to form": 4, "moves": ["Ni goes 1.45 Å"], "saddle, eV": {"r²SCAN": 1.27, "PBEsol": 1.2, "RPBE": 0.95}}, {"hop": 3, "from form": 2, "to form": 3, "moves": ["Ni goes 2.41 Å, from off the sites to Si's site", "Si goes 1.84 Å, from Si's site to off the sites"], "saddle, eV": {"r²SCAN": 1.48, "PBEsol": 1.62, "RPBE": 1.31}, "r²SCAN Vineyard prefactor from form 1, THz": 5.7}, {"hop": 4, "from form": 5, "to form": 4, "moves": ["Ni goes 2.18 Å", "Ni goes 0.82 Å, from Ni's site to off the sites"], "saddle, eV": {"r²SCAN": 1.7, "PBEsol": 1.86, "RPBE": 1.36}}], "directions": {"along [-110]": {"the hops in one period of r²SCAN's route, each in some orientation and sense": [1, 1], "limiting hop": {"r²SCAN": 1, "PBEsol": 1, "RPBE": 1}, "migration barrier, eV": {"r²SCAN": 1.21, "PBEsol": 1.43, "RPBE": 1.05, "spread": "0.38 eV, or 31% of their mean size"}, "activation energy, with its formation, eV": {"r²SCAN": 2.77, "PBEsol": 2.4, "RPBE": 2.08, "spread": "0.69 eV, or 29% of their mean size"}, "rates": {"r²SCAN unstable mode, i THz": 2.8, "r²SCAN Vineyard prefactor from form 1, in the fixed cell, THz": 0.37, "log10 of the passages over one such saddle each way, per second, over the number of defects in the lowest form": {"100 °C": {"r²SCAN": -4.8, "PBEsol": -7.7, "RPBE": -2.6, "spread": 5.1}, "300 °C": {"r²SCAN": 0.9, "PBEsol": -1.0, "RPBE": 2.4, "spread": 3.4}, "400 °C": {"r²SCAN": 2.5, "PBEsol": 0.9, "RPBE": 3.7, "spread": 2.8}}}, "log10 of the defect's own diffusion coefficient at 300 °C, in cm²/s": {"r²SCAN": -13.9, "PBEsol": -15.8, "RPBE": -12.5}, "log10 of δD, in cm³/s": {"100 °C": {"r²SCAN": -45.5, "PBEsol": -41.6, "RPBE": -37.2, "spread": 8.3}, "300 °C": {"r²SCAN": -32.5, "PBEsol": -30.3, "RPBE": -27.1, "spread": 5.4}, "400 °C": {"r²SCAN": -28.8, "PBEsol": -27.2, "RPBE": -24.4, "spread": 4.4}}, "limiting saddle, in r²SCAN": {"moving atoms": [{"element": "Ni", "off the straight line": 0.22, "neighbours": {"Si": "1 at 2.14, 1 at 2.29, 1 at 2.36", "Ni": "1 at 2.34, 1 at 2.46"}, "Bader charge": -0.27}, {"element": "Si", "off the straight line": 0.09, "neighbours": {"Ni": "1 at 2.14, 1 at 2.32, 1 at 2.44", "Si": "1 at 2.31"}, "Bader charge": 0.41}], "structure": {"elements, in order": "Si24Ni12Si36Ni19", "positions": [[1.9043, 1.3465, 6.5], [1.9043, 4.0396, 6.5], [0.0, 4.0396, 8.4043], [0.0, 1.3465, 8.4043], [1.9043, 6.7326, 6.5], [1.9043, 9.4257, 6.5], [0.0, 9.4257, 8.4043], [0.0, 6.7326, 8.4043], [5.7128, 1.3465, 6.5], [5.7128, 4.0396, 6.5], [3.8085, 4.0396, 8.4043], [3.8085, 1.3465, 8.4043], [5.7128, 6.7326, 6.5], [5.7128, 9.4257, 6.5], [3.8085, 9.4257, 8.4043], [3.8085, 6.7326, 8.4043], [9.5214, 1.3465, 6.5], [9.5214, 4.0396, 6.5], [7.6171, 4.0396, 8.4043], [7.6171, 1.3465, 8.4043], [9.5214, 6.7326, 6.5], [9.5214, 9.4257, 6.5], [7.6171, 9.4257, 8.4043], [7.6171, 6.7326, 8.4043], [0.0, 0.0, 6.5], [1.9043, 2.693, 8.4043], [0.0, 5.3861, 6.5], [1.9043, 8.0791, 8.4043], [3.8085, 0.0, 6.5], [5.7128, 2.693, 8.4043], [3.8085, 5.3861, 6.5], [5.7128, 8.0791, 8.4043], [7.6171, 0.0, 6.5], [9.5214, 2.693, 8.4043], [7.6171, 5.3861, 6.5], [9.5214, 8.0791, 8.4043], [1.9035, 1.3675, 10.3263], [1.9091, 4.0492, 10.28], [-0.0255, 4.0336, 12.2449], [0.0399, 1.3321, 12.3657], [1.9143, 4.0797, 14.0938], [1.9054, 6.7345, 10.2938], [1.9031, 9.4196, 10.3075], [-0.0331, 9.4055, 12.2545], [-0.0296, 6.7451, 12.2268], [1.9007, 6.6923, 14.143], [1.9007, 9.1187, 14.1811], [5.6992, 1.3471, 10.3077], [5.7086, 4.0172, 10.3047], [3.8452, 4.0476, 12.2413], [3.7713, 1.335, 12.3458], [5.6982, 1.4021, 14.1503], [5.7151, 3.9448, 14.145], [5.7258, 6.7347, 10.2869], [5.7085, 9.4253, 10.292], [3.8273, 9.4192, 12.2536], [3.8337, 6.7378, 12.2384], [5.7422, 6.8088, 14.1329], [5.7677, 9.3024, 14.1377], [9.5275, 1.3428, 10.298], [9.5264, 4.0146, 10.3061], [7.6218, 4.0067, 12.2599], [7.6143, 1.3339, 12.2523], [9.5595, 1.4101, 14.156], [9.5261, 3.9411, 14.1352], [9.5097, 6.7271, 10.2837], [9.5204, 9.4284, 10.2931], [7.619, 9.4316, 12.2375], [7.6139, 6.7111, 12.2435], [9.4937, 6.816, 14.1325], [9.4957, 9.2981, 14.1347], [1.9969, 0.2389, 15.4942], [0.0058, 0.0037, 10.334], [1.9308, 2.7749, 12.1116], [-0.0055, -0.1541, 14.1617], [-0.0042, 5.3924, 10.3025], [1.9031, 8.0611, 12.1466], [-0.0419, 5.4214, 14.0313], [3.8004, 0.0017, 10.3239], [5.7145, 2.6704, 12.1462], [3.8465, -0.1111, 14.145], [3.8183, 5.3968, 10.3024], [5.7349, 8.0775, 12.12], [3.8507, 5.4052, 14.0501], [7.6117, 0.0033, 10.3004], [9.5232, 2.6532, 12.1403], [7.6324, -0.0118, 14.0718], [7.6156, 5.3616, 10.3114], [9.4875, 8.0697, 12.1107], [7.6186, 5.3661, 14.0635], [1.4217, 1.8509, 14.2044]]}}}, "across [-110]": {"the hops in one period of r²SCAN's route, each in some orientation and sense": [3, 1, 1, 3], "limiting hop": {"r²SCAN": 3, "PBEsol": 3, "RPBE": 3}, "migration barrier, eV": {"r²SCAN": 1.48, "PBEsol": 1.62, "RPBE": 1.31, "spread": "0.31 eV, or 21% of their mean size"}, "activation energy, with its formation, eV": {"r²SCAN": 3.04, "PBEsol": 2.59, "RPBE": 2.35, "spread": "0.69 eV, or 26% of their mean size"}, "rates": {"r²SCAN unstable mode, i THz": 2.4, "r²SCAN Vineyard prefactor from form 1, in the fixed cell, THz": 5.7, "log10 of the passages over one such saddle each way, per second, over the number of defects in the lowest form": {"100 °C": {"r²SCAN": -7.2, "PBEsol": -9.2, "RPBE": -5.0, "spread": 4.2}, "300 °C": {"r²SCAN": -0.3, "PBEsol": -1.5, "RPBE": 1.2, "spread": 2.7}, "400 °C": {"r²SCAN": 1.7, "PBEsol": 0.6, "RPBE": 2.9, "spread": 2.3}}}, "log10 of the defect's own diffusion coefficient at 300 °C, in cm²/s": {"r²SCAN": -15.1, "PBEsol": -16.4, "RPBE": -13.6}, "log10 of δD, in cm³/s": {"100 °C": {"r²SCAN": -47.9, "PBEsol": -43.1, "RPBE": -39.6, "spread": 8.3}, "300 °C": {"r²SCAN": -33.6, "PBEsol": -30.9, "RPBE": -28.3, "spread": 5.3}, "400 °C": {"r²SCAN": -29.7, "PBEsol": -27.5, "RPBE": -25.3, "spread": 4.4}}, "limiting saddle, in r²SCAN": {"moving atoms": [{"element": "Ni", "off the straight line": 0.12, "neighbours": {"Si": "1 at 2.15, 2 at 2.46, 1 at 2.49, 1 at 2.67", "Ni": "1 at 2.38, 1 at 2.50, 1 at 2.57"}, "Bader charge": -0.4}, {"element": "Si", "off the straight line": 1.34, "neighbours": {"Ni": "1 at 2.15, 1 at 2.22", "Si": "1 at 3.05"}, "Bader charge": 0.55}], "structure": {"elements, in order": "Si24Ni12Si36Ni19", "positions": [[1.9043, 1.3465, 6.5], [1.9043, 4.0396, 6.5], [0.0, 4.0396, 8.4043], [0.0, 1.3465, 8.4043], [1.9043, 6.7326, 6.5], [1.9043, 9.4257, 6.5], [0.0, 9.4257, 8.4043], [0.0, 6.7326, 8.4043], [5.7128, 1.3465, 6.5], [5.7128, 4.0396, 6.5], [3.8085, 4.0396, 8.4043], [3.8085, 1.3465, 8.4043], [5.7128, 6.7326, 6.5], [5.7128, 9.4257, 6.5], [3.8085, 9.4257, 8.4043], [3.8085, 6.7326, 8.4043], [9.5214, 1.3465, 6.5], [9.5214, 4.0396, 6.5], [7.6171, 4.0396, 8.4043], [7.6171, 1.3465, 8.4043], [9.5214, 6.7326, 6.5], [9.5214, 9.4257, 6.5], [7.6171, 9.4257, 8.4043], [7.6171, 6.7326, 8.4043], [0.0, 0.0, 6.5], [1.9043, 2.693, 8.4043], [0.0, 5.3861, 6.5], [1.9043, 8.0791, 8.4043], [3.8085, 0.0, 6.5], [5.7128, 2.693, 8.4043], [3.8085, 5.3861, 6.5], [5.7128, 8.0791, 8.4043], [7.6171, 0.0, 6.5], [9.5214, 2.693, 8.4043], [7.6171, 5.3861, 6.5], [9.5214, 8.0791, 8.4043], [1.9068, 1.3256, 10.2637], [1.8983, 4.0414, 10.2938], [0.0329, 4.0473, 12.327], [-0.0009, 1.3421, 12.2478], [1.9162, 1.5682, 14.1253], [3.0337, 4.3604, 15.7709], [1.9037, 6.7306, 10.3077], [1.9112, 9.403, 10.3123], [0.0223, 9.4257, 12.2743], [-0.0177, 6.7501, 12.2338], [1.8979, 6.692, 14.1664], [1.917, 9.3154, 14.1636], [5.7026, 1.3718, 10.315], [5.7022, 4.0412, 10.3113], [3.7446, 4.0737, 12.3456], [3.8007, 1.3543, 12.2578], [5.7071, 1.4459, 14.1704], [5.7595, 3.9562, 14.1973], [5.7107, 6.7489, 10.3064], [5.725, 9.4337, 10.2836], [3.8096, 9.4299, 12.2745], [3.8546, 6.7572, 12.2325], [5.8018, 6.9134, 14.1742], [5.7324, 9.3882, 14.1474], [9.531, 1.3532, 10.297], [9.5261, 4.0363, 10.3056], [7.6278, 4.047, 12.2544], [7.6062, 1.3803, 12.2478], [9.5336, 1.4408, 14.1582], [9.5252, 3.9528, 14.1271], [9.5208, 6.7478, 10.3006], [9.5137, 9.433, 10.2843], [7.6284, 9.4647, 12.2451], [7.6302, 6.7562, 12.2464], [9.4881, 6.9066, 14.1578], [9.5136, 9.3931, 14.1396], [0.0032, -0.0216, 10.31], [1.8929, 2.6354, 12.0527], [0.0308, 0.0151, 14.0825], [-0.0103, 5.391, 10.3115], [1.9199, 8.0466, 12.1728], [-0.1111, 5.5089, 14.0774], [3.8148, -0.0146, 10.3156], [5.689, 2.7225, 12.1701], [3.7942, 0.0134, 14.0855], [3.8058, 5.3885, 10.3123], [5.7444, 8.1217, 12.1329], [3.986, 5.5113, 14.1305], [7.6141, 0.0258, 10.3052], [9.5247, 2.6867, 12.1354], [7.6196, 0.0416, 14.0634], [7.6177, 5.3919, 10.3133], [9.518, 8.116, 12.1301], [7.6375, 5.4146, 14.079], [1.8989, 4.0245, 13.9797]]}}}}, "for reference, copper's adatom on (111), calculated alike": {"migration barrier, eV": {"r²SCAN": 0.05, "PBEsol": 0.05, "RPBE": 0.05}, "activation energy, with its formation, eV": {"r²SCAN": 0.94, "PBEsol": 0.99, "RPBE": 0.75}}, "doubts": ["In r²SCAN the Ni vacancy on (110) forms for under 0.15 eV, so in equilibrium this face wouldn't stay as it was cut.", "Some of these results are doubtful; see the notes after them."], "notes_on_the_results": {"doubts": ["In r²SCAN the Si adatom on (110) forms for under 0.15 eV, so in equilibrium this face wouldn't stay as it was cut."]}, "run_times": ["r²SCAN relaxation of the crystal, and its stresses in each functional, in the DFT code (3 atoms): 18 s on 16 vCPUs (AMD EPYC).", "r²SCAN relaxation of the clean face in the DFT code (15 atoms): 10 s on 16 vCPUs (AMD EPYC).", "r²SCAN relaxation, 3 runs (90 to 91 atoms): 57 to 87 s each on 16 vCPUs (AMD EPYC, Intel Xeon 6975P-C).", "r²SCAN single point, with a search for lower electronic states, in the DFT code (90 atoms): 27 s on one H100.", "PBEsol single point, with a search for lower electronic states, in the DFT code (90 atoms): 13 s on one H100.", "RPBE single point, with a search for lower electronic states, in the DFT code, 2 runs (90 to 91 atoms): 15 to 30 s each on one H100.", "r²SCAN vibrations in the DFT code (90 atoms): 44 s on one H100.", "search for forms and paths on a learned potential, 2 runs (91 atoms): 1,557 to 1,616 s each on 16 vCPUs (AMD EPYC).", "r²SCAN single points on proposed structures in the DFT code, 3 runs (91 atoms): 21 to 26 s each on one H100.", "r²SCAN relaxation, 4 runs (91 atoms): 10 to 15 s each on one H100.", "r²SCAN climbing-image elastic band in the DFT code, 4 runs (91 atoms): 804 to 2,838 s each on 16 vCPUs (AMD EPYC, Intel Xeon, Intel Xeon 6975P-C).", "r²SCAN climbing-image elastic band in the DFT code, 3 runs (91 atoms): 32 to 47 s each on one H100.", "r²SCAN single point, with a search for lower electronic states, in the DFT code, 9 runs (91 atoms): 309 to 1,201 s each on 16 vCPUs (AMD EPYC, AMD EPYC 9755, Intel Xeon).", "PBEsol single point, with a search for lower electronic states, in the DFT code, 9 runs (91 atoms): 128 to 415 s each on 16 vCPUs (AMD EPYC, Intel Xeon, Intel Xeon 6975P-C).", "RPBE single point, with a search for lower electronic states, in the DFT code, 8 runs (91 atoms): 131 to 483 s each on 16 vCPUs (AMD EPYC, Intel Xeon, Intel Xeon 6975P-C).", "r²SCAN vibrations, for some of the atoms, in the DFT code, 2 runs (91 atoms): 97 to 122 s each on one H100.", "r²SCAN vibrations, for some of the atoms, in the DFT code, 8 runs (91 atoms): 5,838 to 11,024 s each on 16 vCPUs (AMD EPYC, Intel Xeon, Intel Xeon 6975P-C).", "r²SCAN single points on proposed structures in the DFT code (91 atoms): 91 s on 16 vCPUs (Intel Xeon)."]}